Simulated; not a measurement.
{"formula": "GeS", "space_group": "Pnma", "property": "Seebeck coefficient against doping and temperature", "of": {"carriers": "electrons"}, "method": {"name": "Boltzmann equation at a constant relaxation time, on r²SCAN's bands with spin–orbit coupling and without rVV10", "program": "The DFT code and BoltzTraP2 26.3.1", "known_error": "In our only tests with gaps over 1 eV in r²SCAN, on three oxides and TiCoSb, whose gaps reach 2.2 eV, it fell short of all 14 measured coefficients, typically by a third. Our checks add no k-points between the lines that a note describes, so a value can occasionally be off by several times what they show, above all where many bands cross near an edge, as in a supercell."}, "notes": ["Each mass is that of one parabolic band with as many electrons and the same conductivity or Seebeck coefficient.", "The values without an axis are for grains of all orientations side by side.", "While one sign of carrier conducts, the coefficient depends on how the relaxation time changes with energy, and not on its length. The second set of values has scattering in proportion to the density of states, which in doped crystals missed measurements by more, nearly always falling short, and sometimes had the wrong sign.", "The highest power factor is sought among the dopings of 10¹⁷ to 10²¹ per cm³ that give the coefficient the carriers' own sign, and leave the Fermi level within 0.5 eV of the gap.", "Doping only moves the Fermi level in the static crystal's bands, which is crude at 10²¹ per cm³. Phonon drag and polarons are left out, and whether the crystal can be so doped or so heated isn't calculated.", "The remaining notes are on the crystal's structure and ground state.", "The gap in r²SCAN+rVV10 is typically 20 to 30% too narrow, by our tests."], "values": {"net_doping_per_cm3": [1e+18, 1e+19, 1e+20, 1e+21], "seebeck_coefficient_microvolt_per_K": {"300 K": [-492, -304, -167, -52], "600 K": [-641, -444, -258, -96], "900 K": [-700, -504, -310, -131]}, "seebeck_coefficient_with_scattering_by_density_of_states_microvolt_per_K": {"300 K": [-383, -190, -48, -37], "600 K": [-517, -321, -151, -62], "900 K": [-600, -405, -220, -85]}, "seebeck_coefficient_by_axis_microvolt_per_K": {"a": {"300 K": [-466, -278, -144, -51], "600 K": [-618, -422, -241, -94], "900 K": [-686, -490, -298, -127]}, "b": {"300 K": [-547, -358, -196, -55], "600 K": [-666, -469, -275, -97], "900 K": [-712, -516, -319, -134]}, "c": {"300 K": [-588, -395, -214, -53], "600 K": [-680, -482, -284, -100], "900 K": [-721, -524, -326, -138]}}, "conductivity_over_relaxation_time_1e18_per_ohm_m_s": {"300 K": [0.083, 0.81, 7.2, 60], "600 K": [0.068, 0.68, 6.6, 57], "900 K": [0.061, 0.61, 6.0, 54]}, "conductivity_over_relaxation_time_by_axis_1e18_per_ohm_m_s": {"a": {"300 K": [0.19, 1.8, 14, 92], "600 K": [0.12, 1.2, 11, 89], "900 K": [0.1, 1.0, 9.9, 83]}, "b": {"300 K": [0.028, 0.28, 3.3, 33], "600 K": [0.032, 0.32, 3.3, 31], "900 K": [0.031, 0.31, 3.1, 29]}, "c": {"300 K": [0.034, 0.36, 4.8, 54], "600 K": [0.049, 0.49, 5.1, 51], "900 K": [0.05, 0.5, 5.0, 49]}}, "undoped_seebeck_coefficient_microvolt_per_K": {"600 K": -588, "900 K": -392}, "undoped_seebeck_coefficient_with_scattering_by_density_of_states_microvolt_per_K": {"600 K": null, "900 K": -369}, "undoped_seebeck_coefficient_by_axis_microvolt_per_K": {"a": {"600 K": -655, "900 K": -440}, "b": {"600 K": -379, "900 K": -184}, "c": {"600 K": -580, "900 K": -450}}, "undoped_conductivity_over_relaxation_time_1e18_per_ohm_m_s": {"600 K": 2.8e-05, "900 K": 0.004}, "undoped_conductivity_over_relaxation_time_by_axis_1e18_per_ohm_m_s": {"a": {"600 K": 4.9e-05, "900 K": 0.0064}, "b": {"600 K": 1.5e-05, "900 K": 0.0024}, "c": {"600 K": 2.1e-05, "900 K": 0.0032}}, "undoped_carriers_of_each_sign_per_cm3": {"600 K": 300000000000000.0, "900 K": 4.6e+16}, "fermi_level_above_the_conduction_band_bottom_eV": {"300 K": [-0.07, -0.01, 0.07, 0.23], "600 K": [-0.23, -0.11, 0.02, 0.22], "900 K": [-0.41, -0.23, -0.05, 0.19]}, "conductivity_mass_in_electron_masses": {"300 K": [0.34, 0.35, 0.39, 0.47], "600 K": [0.41, 0.41, 0.43, 0.49], "900 K": [0.46, 0.46, 0.47, 0.52]}, "seebeck_mass_in_electron_masses": {"300 K": [0.99, 1.1, 1.5, 1.8], "600 K": [1.6, 1.6, 1.7, 1.7], "900 K": [1.7, 1.7, 1.7, 1.7]}, "highest_power_factor_over_relaxation_time_1e10_W_per_m_K2_s": {"300 K": 25, "600 K": 61, "900 K": 96}, "doping_at_that_power_factor_per_cm3": {"300 K": 3e+20, "600 K": 5e+20, "900 K": 7e+20}, "seebeck_coefficient_at_that_power_factor_microvolt_per_K": {"300 K": -114, "600 K": -147, "900 K": -159}, "gap_of_these_bands_eV": 1.31}, "structure": {"cell": {"a": 10.573, "b": 3.605, "c": 4.424}, "sites": [["Ge", "4c", 0.1244, 0.25, 0.1302], ["S", "4c", 0.3476, 0.25, 0.9902]], "relaxed_in": "r²SCAN+rVV10", "starting_structure": "a measured one from the Crystallography Open Database"}, "ground_state": {"method": "r²SCAN+rVV10", "program": "dft", "energy_above_hull_meV_per_atom": 20, "magnetic_order": "none"}, "notes_on_the_results": {"notes": ["The bands have a gap of 1.31 eV, against a gap of 1.31 eV without spin–orbit coupling.", "Within 0.3 eV of their bottom, the conduction bands have minima at Γ (one valley), at a point near k = (0.11, 0.33, 0) (2 valleys, 0.07 eV higher), at a point near k = (0, 0.49, 0.13) (2 valleys, 0.09 eV higher) and at a point near k = (0, 0.5, 0.13) (2 valleys, 0.12 eV higher). Here k is in the reciprocal axes of the conventional cell. Valleys with a barrier of under 15 meV between them count as one. Where two bands cross, the interpolation can make the crossing look like a valley.", "The sums count the calculated bands' states within 1.2 eV of the band edges, with BoltzTraP2's limit on the Fermi function's argument (fd._FD_XMAX) set to 60. For the second set, our script finds the mean squared velocity at each energy in bins of 0.005 meV, on up to eight randomly shifted k-meshes.", "BoltzTraP2 interpolated the bands from 1,982 k-points that symmetry leaves distinct, and misses further points near the edges by about 2 meV. The crystal's lattice planes lie up to 10.6 Å apart, so each k-point near a band edge was put on a line of 12 across the zone, at right angles to those planes. As a check, the sums were repeated with lines of half as many, and with a Fourier series that is smoother from one line to the next, each time with other random shifts. That changes the given tables of Seebeck coefficients and conductivities by 5% or less, with a coefficient's size taken as at least 86 μV/K and at most 500. Any that it changes by over 5%, or doesn't give, is null, as is an axis's coefficient wherever its conductivity is. So is any mass or power factor that rests on one, or itself changes by over 10%, or whose best doping isn't settled.", "The undoped values hang on the gap, and the coefficient above all on the assumption that electrons and holes have the same relaxation time. At 600 and 900 K they hold only for a perfect crystal, since a real one's defects can outnumber so few carriers. At 300 K so few carriers cross the gap that they aren't given."]}, "run_times": {"this_property": ["r²SCAN single point, 2 runs (8 atoms): 4 s (60 k-points) and 7 s (240 k-points) on 4 vCPUs (AMD EPYC).", "r²SCAN single point with band energies, 2 runs (8 atoms, 60 k-points): 4 s (bands at 14 k-points) and 10 s (bands at 100 k-points) on 4 vCPUs (AMD EPYC).", "r²SCAN+SOC single point with band energies, 4 runs (8 atoms, 60 k-points): from 10 s (bands at 54 k-points) to 25 s (bands at 257 k-points) on 16 vCPUs (AMD EPYC), summing to 69 s.", "r²SCAN+SOC single point with band energies, 6 runs (8 atoms, 60 k-points): from 84 s to 4.0 min (both of those: bands at 231 k-points) on 4 vCPUs (Intel Xeon), summing to 18 min.", "BoltzTraP2, band interpolation and Boltzmann transport, 3 runs (8 atoms, 9 bands): from 1.9 min to 2.9 min (both of those: 1,982 irreducible k-points) on 4 vCPUs (AMD EPYC), summing to 7.2 min.", "BoltzTraP2, band interpolation and search for valleys (8 atoms, 9 bands, 601 irreducible k-points): 28 s on 4 vCPUs (AMD EPYC).", "Together these used 2.1 vCPU-hours."]}}